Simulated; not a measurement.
{"formula": "Ba(PF6)F", "space_group": "P-1", "property": "point defect", "of": {"defect": "Na on Ba's site"}, "method": {"name": "r²SCAN supercell at one k-point, searched from several starting structures in PBEsol, relaxed in VASP, given its energies by single points in our DFT code, corrected for its size, and set against HSE06's band edges", "program": "VASP 6.6.1 for the supercells' structures, with our DFT code for their energies, our DFT code for the band edges and the permittivity, and pydefect 0.10.1 for the correction", "known_error": "Twenty-four acceptors' levels were 0.26 eV from measured ones on average, and mostly too deep, and localised holes were up to 0.8 eV too deep; formation energies were 0.5 eV off for Schottky and Frenkel pairs, nearly all in halides, and a like calculation of neutral oxygen vacancies was 0.8 eV off. All those tests but the oxygen vacancies' had VASP's energies for the supercells, and not our DFT code's. The cells weren't relaxed again in our DFT code, which would usually change the energies only slightly. A capture's relaxation and emission peak are more sensitive to that."}, "notes": ["Charges from +1 to −1 were calculated, in a supercell of 90 atoms whose images lie 10.7 Å apart. There, at one mean-value k-point, away from Γ, VASP relaxed eleven defect structures with PBEsol, and then, with r²SCAN, the best at each charge that the defect held. A relaxation stops, often at its first step in the second functional, once it is predicted to gain under 4 meV more in the first or 8 meV in the second, and that gain is counted. One that runs out of steps may have up to 50 meV left. The size correction (after Kumagai and Oba) uses a static permittivity of 6.5 to 7.9 by axis.", "The remaining notes are on the crystal's structure and ground state.", "The gap of a halide in r²SCAN is typically 25 to 35% too narrow, by our tests."], "caution": "Some of these results are doubtful; see the notes after them.", "structure": {"cell": {"a": 4.705, "b": 7.306, "c": 7.516, "alpha": 106.23, "beta": 102.12, "gamma": 90.3}, "sites": [["Ba", "2i", 0.1691, 0.3317, 0.2772], ["P", "2i", 0.3576, 0.1907, 0.7951], ["F", "2i", 0.1096, 0.0691, 0.8459], ["F", "2i", 0.1492, 0.1808, 0.5941], ["F", "2i", 0.2149, 0.386, 0.8942], ["F", "2i", 0.2837, 0.5905, 0.5946], ["F", "2i", 0.3951, 0.6865, 0.2478], ["F", "2i", 0.4367, 0.7954, 0.9973], ["F", "2i", 0.5048, 0.0045, 0.2964]], "relaxed_in": "r²SCAN", "starting_structure": "a guess, made by putting other elements into another crystal's structure, and relaxing or resizing it with learned potentials"}, "values": {"host_band_gap_eV": 8.68, "stable_charges": [0, -1], "further_charges_may_be_stable": true, "transition_levels": [{"charges": "0/-1", "above_valence_band_eV": 2.86, "below_conduction_band_eV": 5.82, "kind": "hole localised at the defect"}], "formation_energy_with_fermi_level_at_valence_band_top_eV": {"+1": null, "0": 0.43, "-1": 3.29}, "formation_energy_with_fermi_level_in_mid_gap_eV": -1.05, "growth_for_these_energies": {"favours_the_defect": "most", "chemical_potentials_from_elements_at_0_K_eV": {"Na": -5.57, "Ba": -10.99}, "in_equilibrium_with": ["F₂ gas at 1000 K and 1 bar", "solid NaPF₆ from the Materials Project"]}, "unpaired_electrons": {"0": 1, "-1": 0}, "capture_of_a_carrier": {"charge_before": 0, "captures": "electron", "zero_phonon_line_eV": 5.82, "relaxation_energy_eV": 2.93, "mean_phonon_energy_meV": 45, "huang_rhys_factor": 64.5, "classical_barrier_to_nonradiative_capture_eV": 0.71, "emission_peak_if_radiative_eV": 2.89, "emission_width_at_300_K_eV": 1.02}}, "ground_state": {"method": "r²SCAN", "program": "our DFT code", "energy_above_hull_meV_per_atom": 0, "magnetic_order": "none"}, "notes_on_the_results": {"notes": ["Aligned by the mean electrostatic potential, HSE06's valence-band top lies 1.01 eV below r²SCAN's, and its conduction-band bottom 0.45 eV above r²SCAN's, whose gap is 7.22 eV with the supercell's settings. Unless it is said below, a deep level stays put while those edges move, so its depth changes by that edge's shift.", "The formation energies and levels are from single points in our DFT code with r²SCAN, at the same k-point, on the structures that VASP relaxed: the perfect cell's and the defect's at charges of +1, 0 and −1, and also as the trapped hole distorts it. The elements' energies are our DFT code's too, as the chemical potentials are. The structures, the spins, the orbitals that decide which states count and the relaxation that follows a capture are VASP's. So are r²SCAN's own gap and band edges above, and the energy by which the perfect crystal traps a carrier, which therefore compares only roughly with the energies here.", "At the level (0/−1) the hole is localised on a pair of F that were 2.89 Å apart. Its energy is taken from the orbital that it empties, in the distorted cell with that orbital filled, since r²SCAN would spread it out, and moves with the valence-band top from r²SCAN to HSE06. It isn't known whether the defect can turn positive, since no starting structure put a second hole into the first one's distortion.", "At a charge of −1, it has 6 F at 2.18 to 3.03 Å, where Ba had 9 F at 2.52 to 3.06 Å (of which 3 F are now 3.40 to 3.59 Å away), and lies 0.6 Å off the site. At a charge of 0 the defect has the localised hole. It is shared by two F, which close from 2.89 to 2.03 Å and hold 63% and 34% of its orbital.", "At a charge of +1 it or the atoms near it can rearrange, but the best such structure that was found didn't come out stable: it has 8 F at 2.24 to 3.05 Å, where Ba had 9 F at 2.52 to 3.06 Å (of which 3 F are now 3.09 to 3.69 Å away), and lies 1.0 Å off the site, and 2 F atoms have moved 1.0 to 1.4 Å towards the defect's site, and two F have formed a bond of 1.70 Å.", "At a charge of 0 the defect can capture an electron from the conduction-band bottom, which frees 5.82 eV. The atoms then move, by 6.6 amu^½ Å in mass-weighted distance, and give 2.93 eV to phonons, so the emission peaks at 2.89 eV. Of that relaxation, 0.59 eV is the correction for the cell's size, mostly for the ions' polarisation beyond it. The motion and its forces are only those within the cell. By the forces that set off that motion, the phonons' mean energy is 45 meV, and so the Huang–Rhys factor is 65. That makes the band 0.86 eV wide at half its height in the cold, and 1.02 eV at 300 K. The two states' parabolas cross 0.71 eV up, which is the classical barrier to capture without light. Any error in HSE06's gap passes into these energies. Stiff modes rule the phonons' mean energy, so the Huang–Rhys factor is a lower bound. The electron is taken from its band's edge, though by this method it first traps itself in this crystal, by 2.58 eV, which would lower the zero-phonon line by as much. In our tests in GaN, this method's emission peaks were 0.15 to 0.9 eV too low.", "By this method a hole also traps itself in the perfect crystal, by 1.88 eV, so no more than the rest of its depth binds it to the defect.", "F₂ is taken as no richer than at 1000 K and 1 bar, and all else is at 0 K. With the Fermi level less than 5.40 eV below the conduction-band bottom its energy is below zero, so it would form until it had pushed the Fermi level back.", "Only the nearest neighbours are listed, so longer bonds may be left out. HSE06 often makes so wide a gap too narrow, by a few tenths of an eV or, in the widest, by over 2 eV, so levels may lie further from one edge or both than is given, and one just inside the true gap may be missed. The edges' error also passes into the formation energies of charged states, and of those with a shallow or localised carrier.", "With two or more holes, this defect may have a lower structure than the search found, since the atoms around it can then bond or move in more ways than were tried. So the values that this is likeliest to change aren't given, and the others are for the structures that were found."]}, "run_times": {"this_property": ["Our DFT code, r²SCAN single point (18 atoms, 45 k-points): 16 s on 4 vCPUs (Intel Xeon).", "Our DFT code, HSE06 single point (18 atoms, 24 k-points): 69 s on 16 vCPUs (Intel Xeon).", "Our DFT code, r²SCAN single point with band energies (18 atoms, 96 k-points, bands at 4 k-points): 17 s on 16 vCPUs (Intel Xeon).", "Our DFT code, r²SCAN DFPT Γ-point phonons, permittivity and Born charges with their ground state (18 atoms, 45 k-points, further k-points of its own for the field's response): 32 s on 16 vCPUs (AMD EPYC).", "pydefect, finite-size charge corrections, 22 runs: 2 to 4 s each on 4 vCPUs, summing to 66 s.", "Our DFT code, r²SCAN single point, 5 runs (90 atoms, 1 k-point): from 24 s to 94 s (spin-polarised) on 4 vCPUs (Intel Xeon), summing to 3.9 min.", "Our DFT code, r²SCAN single point with band energies (18 atoms, 96 k-points, bands at 15 k-points): 32 s on 4 vCPUs (Intel Xeon).", "Its runs, timed or not, include those on the perfect crystal, and any on an element, but not those behind its hull of competing phases."]}}